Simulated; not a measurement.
{"formula": "AgFeO3", "space_group": "R-3", "property": "electric field gradients and quadrupole couplings", "method": {"name": "r²SCAN+U (U = 2.5 eV on Fe)", "program": "dft", "known_error": "In our tests on 74 crystals, none a known magnet or with a U, 83 quadrupole couplings lay typically 10% from the measured ones, but small ones can be far off, and in four salts with nearly degenerate d orbitals Fe's Mössbauer splittings were mostly 1.6 to 3 times too large."}, "notes": ["The gradients are for atoms at rest. Vzz is the tensor's principal value of largest size. A coupling is the size of eQVzz/h, for the isotope's tabulated quadrupole moment Q (Stone, IAEA, INDC(NDS)-0833, 2021).", "The gradients are those of the magnetic state, whose order, uneven filling of the orbitals or slight distortion can give a site a gradient or an asymmetry that the structure's symmetry forbids. Where it makes a site's atoms differ, the largest is given. An NQR line leaves out the hyperfine field of that order, which would split it.", "The remaining notes are on the crystal's structure and ground state.", "r²SCAN+U can choose the wrong magnetic order, or give one to a crystal that really has none."], "caution": "Some of these results are doubtful; see the notes after them.", "values": {"sites": {"Ag": {"Vzz_1e21_V_per_m2": -0.33, "asymmetry": 0.0}, "Fe": {"Vzz_1e21_V_per_m2": 1.2, "asymmetry": 0.0}, "O": {"Vzz_1e21_V_per_m2": -6.78, "asymmetry": 0.69, "Vzz_axis": "at 72° to its shortest bond (to Fe)", "isotope": "17O", "quadrupole_coupling_size_MHz": 4.2, "highest_NQR_line_MHz": 1.17}}}, "structure": {"cell": {"a": 5.177, "c": 14.594}, "sites": [["Ag", "6c", 0, 0, 0.1477], ["Fe", "6c", 0, 0, 0.3473], ["O", "18f", 0.0161, 0.3772, 0.9245]], "relaxed_in": "r²SCAN+U (U = 2.5 eV on Fe)", "starting_structure": "a calculated one from the Open Quantum Materials Database"}, "ground_state": {"method": "r²SCAN+U", "program": "dft", "energy_above_hull_meV_per_atom": 131, "magnetic_order": "ferrimagnetic"}, "notes_on_the_results": {"notes": ["By Löwdin's projections, O's p orbital along the axis of Vzz holds 1.78 electrons, and the two across it 1.62 each on average. These counts move charge from anions to cations, so they compare only between sites with like neighbours, and to about 0.03 electron. In our tests an imbalance of under 0.2 electron followed the gradient poorly.", "At Ag and Fe, a coarser mesh of k-points may change the gradient by up to a quarter, or by 0.04 × 10²¹ V/m² where it is small.", "The remaining notes are on the crystal's structure and ground state.", "The gap depends on the magnetic order: on the k-points of the final runs in r²SCAN+U, an order with opposed spins at +14.1 meV per Ag or Fe atom has a gap of about 0.4 eV, where the given order has none.", "The electrons with a U may settle in several states, and this is the lowest that a search found in this cell.", "The crystal comes out as a metal with its U, which suits insulators: a U favours moments, and an order of charges or orbitals that would open a gap can be missed."]}, "run_times": {"this_property": ["r²SCAN+U single point with electric field gradients, 2 runs (10 atoms, spin-polarised): 34 s (12×12×12 k-mesh) and 72 s (3,584 k-points) on 16 vCPUs (AMD EPYC).", "r²SCAN+U single point (10 atoms, 800 k-points, spin-polarised): 27 s on 16 vCPUs (AMD EPYC).", "Together these used 35 vCPU-minutes."]}}